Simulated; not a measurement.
{"formula": "SbSBr", "space_group": "Pnma", "property": "spontaneous polarisation and its reversal", "method": {"name": "the symmetry of the structure as r²SCAN+rVV10 relaxed it, within 0.03 Å", "program": "dft", "known_error": "A shallow polar well can be lost in this method, as that of SbSI, a real ferroelectric, was in our tests."}, "notes": ["The values leave out spin–orbit coupling.", "The remaining notes are on the crystal's structure and ground state.", "The gap in r²SCAN+rVV10 is typically 20 to 30% too narrow, by our tests."], "values": {"spontaneous_polarisation_μC_per_cm2": 0}, "measured": ["Measured on SbSBr (phase not stated): spontaneous polarisation 7.5 μC/cm² (approximate, ferroelectric phase).", "Measured on SbSBr (ferroelectric phase II): spontaneous polarisation 7.5 μC/cm² (approximate)."], "structure": {"cell": {"a": 8.332, "b": 3.948, "c": 9.774}, "sites": [["Sb", "4c", 0.1199, 0.25, 0.1331], ["S", "4c", 0.339, 0.25, 0.4531], ["Br", "4c", 0.013, 0.25, 0.6762]], "relaxed_in": "r²SCAN+rVV10", "starting_structure": "a calculated one from the Materials Project"}, "ground_state": {"method": "r²SCAN+rVV10", "program": "dft", "energy_above_hull_meV_per_atom": 0, "magnetic_order": "none"}, "notes_on_the_results": {"notes": ["The polar starting structure relaxes into one that isn't polar, and so has nothing to reverse.", "The remaining notes are on the crystal's structure and ground state.", "The crystal's relaxation began in space group Pna2_1 with 12 atoms in the primitive cell, and ended within 0.03 Å of the higher symmetry of space group Pnma."]}}